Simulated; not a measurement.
{"formula": "C21H14F2OS", "space_group": "P2_1", "property": "relaxed structure and formation energy", "method": {"name": "r²SCAN+rVV10", "program": "dft", "known_error": "On molecular and organic crystals with hydrogen in our tests, none with a Hubbard U, it put 14 formation energies 0.1 eV per atom below their measured enthalpies, and made volumes 5% too small, on average. Its competing phases and elements may have used any of our builds. Put on one zero, their energies agreed within 0.13 meV per atom in nine of ten, but about one magnetic run in fifty ended in another state."}, "notes": ["The hull is built from a list of measured and predicted phases of these elements, in the same method. Most of those were relaxed by a learned potential and then loosely by DFT, which in a few left the potential's cell as it was.", "The formation energy leaves out zero-point energy, which matters with so much hydrogen.", "The cohesive energy is relative to free atoms, and not to free molecules.", "An organic compound can lie far above the hull and still keep, since its bonds change only over high barriers.", "The groups are judged by their atoms' distances, and leave out bonds to metals.", "A label such as C1 counts that element's sites, in the structure's order.", "The formation energy is relative to graphite, H₂ molecules, O₂ molecules, orthorhombic S₈ and F₂ molecules.", "Our list of phases has no other structure of this formula, so none was compared.", "In a crystal of molecules, the gap in r²SCAN+rVV10 was typically 35 to 45% narrower than by G₀W₀ in our tests."], "structure": {"cell": {"a": 10.772, "b": 7.043, "c": 11.402, "beta": 117.02}, "sites": [["C", "2a", 0.0032, 0, 0.0416], ["C", "2a", 0.0314, 0.1801, 0.2308], ["C", "2a", 0.0332, 0.4904, 0.4841], ["C", "2a", 0.059, 0.6635, 0.3123], ["C", "2a", 0.0572, 0.5869, 0.8861], ["C", "2a", 0.0844, 0.1581, 0.7645], ["C", "2a", 0.1147, 0.5791, 0.4353], ["C", "2a", 0.1101, 0.9892, 0.5926], ["C", "2a", 0.146, 0.0076, 0.083], ["C", "2a", 0.1743, 0.1892, 0.274], ["C", "2a", 0.1712, 0.0734, 0.7177], ["C", "2a", 0.2095, 0.5835, 0.9316], ["C", "2a", 0.2287, 0.1032, 0.1984], ["C", "2a", 0.2632, 0.6025, 0.84], ["C", "2a", 0.302, 0.5644, 0.0652], ["C", "2a", 0.3206, 0.0737, 0.7983], ["C", "2a", 0.4049, 0.6054, 0.8768], ["C", "2a", 0.4322, 0.0597, 0.7709], ["C", "2a", 0.4448, 0.57, 0.1045], ["C", "2a", 0.4821, 0.7333, 0.3969], ["C", "2a", 0.4928, 0.5912, 0.01], ["H", "2a", 0.0116, 0.7509, 0.7117], ["H", "2a", 0.0611, 0.4229, 0.048], ["H", "2a", 0.081, 0.4202, 0.5789], ["H", "2a", 0.1261, 0.7322, 0.2774], ["H", "2a", 0.1301, 0.2222, 0.8612], ["H", "2a", 0.175, 0.9204, 0.5557], ["H", "2a", 0.1931, 0.9411, 0.0273], ["H", "2a", 0.1916, 0.6149, 0.7365], ["H", "2a", 0.2426, 0.2623, 0.3641], ["H", "2a", 0.264, 0.5488, 0.1379], ["H", "2a", 0.3772, 0.7439, 0.3161], ["H", "2a", 0.4442, 0.6193, 0.8052], ["H", "2a", 0.459, 0.3609, 0.599], ["H", "2a", 0.476, 0.7166, 0.4891], ["O", "2a", 0.3653, 0.0924, 0.9317], ["S", "2a", 0.4285, 0.0244, 0.6182], ["F", "2a", 0.2545, 0.5821, 0.511], ["F", "2a", 0.3673, 0.1128, 0.2389]], "relaxed_in": "r²SCAN+rVV10", "before_relaxation": {"source": "a measured one from the Crystallography Open Database", "space_group": "P2_1", "cell": {"a": 10.767, "b": 7.299, "c": 11.514, "beta": 116.12}, "sites": [["C", "2a", 0.0033, 0, 0.045], ["C", "2a", 0.0238, 0.1829, 0.2248], ["C", "2a", 0.0278, 0.4948, 0.48], ["C", "2a", 0.053, 0.6649, 0.3112], ["C", "2a", 0.0602, 0.5882, 0.8879], ["C", "2a", 0.088, 0.1595, 0.7621], ["C", "2a", 0.1079, 0.5823, 0.4319], ["C", "2a", 0.1142, 0.9922, 0.594], ["C", "2a", 0.1449, 0.0086, 0.0871], ["C", "2a", 0.1652, 0.1923, 0.2686], ["C", "2a", 0.1742, 0.0746, 0.7164], ["C", "2a", 0.2133, 0.5841, 0.9338], ["C", "2a", 0.2229, 0.1048, 0.1983], ["C", "2a", 0.2705, 0.5998, 0.8441], ["C", "2a", 0.3016, 0.566, 0.0649], ["C", "2a", 0.3236, 0.0719, 0.7967], ["C", "2a", 0.4105, 0.6017, 0.882], ["C", "2a", 0.4351, 0.0592, 0.7719], ["C", "2a", 0.4442, 0.5689, 0.1048], ["C", "2a", 0.4873, 0.7412, 0.3943], ["C", "2a", 0.4948, 0.5872, 0.0135], ["H", "2a", 0.0174, 0.7423, 0.7274], ["H", "2a", 0.0518, 0.4328, 0.0311], ["H", "2a", 0.0688, 0.4373, 0.5624], ["H", "2a", 0.1112, 0.7236, 0.28], ["H", "2a", 0.1275, 0.2145, 0.8454], ["H", "2a", 0.1714, 0.934, 0.5615], ["H", "2a", 0.1873, 0.9494, 0.0402], ["H", "2a", 0.2095, 0.6093, 0.7546], ["H", "2a", 0.2214, 0.2576, 0.3453], ["H", "2a", 0.2654, 0.552, 0.1262], ["H", "2a", 0.3952, 0.7547, 0.3219], ["H", "2a", 0.4477, 0.6125, 0.8212], ["H", "2a", 0.4539, 0.3435, 0.6061], ["H", "2a", 0.4794, 0.7413, 0.4759], ["O", "2a", 0.3631, 0.0887, 0.9279], ["S", "2a", 0.437, 0.0288, 0.6218], ["F", "2a", 0.2468, 0.5861, 0.5051], ["F", "2a", 0.3616, 0.1146, 0.2399]]}}, "values": {"formation_energy_eV_per_atom": -0.13, "energy_above_hull_meV_per_atom": 215, "cohesive_energy_eV_per_atom": 5.32, "band_gap_eV": 2.7, "gap_is_direct": false, "least_direct_gap_eV": 2.77, "density_g_per_cm3": 1.52, "volume_Å3_per_atom": 9.88, "magnetic_order": "none", "covalent_groups_of_non_metals_per_formula_unit": {"C21H14F2OS": 1}, "dimensions_of_bonding": 0, "is_polar": true, "nearest_neighbours_Å": {"C–H": 1.08, "C–F": 1.35, "C–O": 1.36, "C–C": 1.38, "C–S": 1.74}, "neighbours": {"C1, C2, C3, C4, C6, C8, C9, C10, C14, C15 and C17": "1 H at 1.08 Å and 2 C at 1.38 to 1.41 Å (C–C–C 116 to 123°)", "C5, C11, C12 and C19": "3 C at 1.39 to 1.48 Å", "C7 and C13": "1 F at 1.35 Å and 2 C at 1.38 Å", "C16 and C21": "2 C at 1.38 to 1.45 Å and 1 O at 1.36 to 1.38 Å", "C18": "2 C at 1.38 and 1.44 Å (106° apart) and 1 S at 1.74 Å", "C20": "3 H at 1.09 Å and 1 S at 1.81 Å", "H1, H2, H3, H4, H5, H6, H7, H8, H9, H10, H11, H12, H13 and H14": "1 C at 1.08 to 1.09 Å", "O": "2 C at 1.36 and 1.38 Å (107° apart)", "S": "2 C at 1.74 and 1.81 Å (102° apart)", "F1 and F2": "1 C at 1.35 Å"}, "lowest_mixture_of_other_formulas": [{"formula": "C", "share_of_atoms": 0.474}, {"formula": "CH4", "space_group": "I-43m", "share_of_atoms": 0.321, "formation_energy_eV_per_atom": -0.258, "structure_is_from": "the Materials Project"}, {"formula": "(H3O)(HF)F", "space_group": "P2_1/c", "share_of_atoms": 0.179, "formation_energy_eV_per_atom": -1.46, "structure_is_from": "the Materials Project"}, {"formula": "S", "share_of_atoms": 0.026}], "energy_above_that_mixture_meV_per_atom": 215}, "measured": ["Measured at 173 K: a = 10.767 Å, b = 7.299 Å, c = 11.514 Å and β = 116.12° (Choi et al., Acta Crystallographica E, 2011; COD 2229838). The relaxed volume is 5.2% smaller. In the measured cell, the relaxed fractional coordinates put every atom but H within 0.10 Å of its measured place, and every H within 0.25 Å. A measured place of H is often rough, above all where it was found with X-rays, which hardly see H and put it too near the atom that it is bonded to."], "notes_on_the_results": {"notes": ["DFT reaches this structure both by itself and after a learned potential has taken the relaxation's first steps. No distortion of lower symmetry was looked for, except any that an order of spins or orbitals brings, so the crystal may be unstable against one.", "Its volume ends 5% smaller than in the measured structure from which it began. The calculation leaves out thermal and zero-point expansion.", "The strongest bonds, judged by their lengths, form separate C₂₁H₁₄OSF₂ groups, and the shortest contact between those is H–H at 2.14 Å. Between atoms other than H it is C–F at 3.15 Å.", "No moments survive from a start with parallel spins.", "The band gap is indirect, from the zone-boundary point k = (0, 0, 0.5) to Γ. The least direct gap lies at a point near k = (0.23, 0, −0.33). Here k is in the reciprocal axes of the conventional cell."]}, "run_times": {"relaxation_and_ground_state": ["The learned potential PET-MAD, first guess at the structure, which DFT may not use (78 atoms): 62 s on 4 vCPUs (AMD EPYC).", "r²SCAN+rVV10 single point, 2 runs (78 atoms, 18 k-points, spin-polarised): 19 to 25 s each on 16 vCPUs (AMD EPYC).", "r²SCAN+rVV10 relaxation, 5 runs (78 atoms): from 29 s (18 k-points, 2 steps) to 98 s (18 k-points, 13 steps) on 16 vCPUs (Intel Xeon), summing to 4.8 min.", "r²SCAN+rVV10 single point with band energies, 3 runs (78 atoms, 18 k-points): from 12 s (bands at 11 k-points) to 38 s (bands at 59 k-points) on 16 vCPUs (AMD EPYC), summing to 78 s.", "Together these used 1.9 vCPU-hours."]}}